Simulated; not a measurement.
{"formula": "La2Sc3Ge4", "space_group": "P2_1/c", "property": "electric field gradients and quadrupole couplings", "method": {"name": "r²SCAN", "program": "dft", "known_error": "In our tests on 74 crystals, 83 quadrupole couplings of various elements lay typically 10% from the measured ones, and within 25% four times in five, though small ones can be far off."}, "notes": ["The gradients are for atoms at rest. Vzz is the tensor's principal value of largest size. A coupling is the size of eQVzz/h, for the isotope's tabulated quadrupole moment Q (Stone, IAEA, INDC(NDS)-0833, 2021). A site's number counts its element's sites in the structure's order."], "caution": "Some of these results are doubtful; see the notes after them.", "values": {"sites": {"La": {"Vzz_1e21_V_per_m2": 6.04, "asymmetry": 0.3, "isotope": "139La", "quadrupole_coupling_size_MHz": 30.1, "highest_NQR_line_MHz": 6.39}, "Sc1": {"Vzz_1e21_V_per_m2": -1.77, "asymmetry": 0.94, "Vzz_axis": "towards a neighbouring Ge", "isotope": "45Sc", "quadrupole_coupling_size_MHz": 9.41, "highest_NQR_line_MHz": 1.82}, "Sc2": {"Vzz_1e21_V_per_m2": 0.86, "asymmetry": 0.64, "Vzz_axis": "at 53° to its shortest bond (to Ge)", "isotope": "45Sc", "quadrupole_coupling_size_MHz": 4.59, "highest_NQR_line_MHz": 0.941}, "Ge1": {"Vzz_1e21_V_per_m2": 7.25, "asymmetry": 0.32, "isotope": "73Ge", "quadrupole_coupling_size_MHz": 34.3, "highest_NQR_line_MHz": 5.68}, "Ge2": {"Vzz_1e21_V_per_m2": 10.0, "asymmetry": 0.16, "isotope": "73Ge", "quadrupole_coupling_size_MHz": 47.4, "highest_NQR_line_MHz": 7.89}}}, "structure": {"cell": {"a": 7.633, "b": 7.69, "c": 7.478, "beta": 109.67}, "sites": [["La", "4e", 0.3073, 0.1733, 0.4345], ["Sc", "2a", 0, 0, 0], ["Sc", "4e", 0.2451, 0.6641, 0.2478], ["Ge", "4e", 0.0006, 0.1358, 0.6405], ["Ge", "4e", 0.4122, 0.545, 0.6377]], "relaxed_in": "r²SCAN", "starting_structure": "a calculated one from the Alexandria database"}, "ground_state": {"method": "r²SCAN", "program": "dft", "energy_above_hull_meV_per_atom": 0, "magnetic_order": "none"}, "notes_on_the_results": {"notes": ["At La, Ge1 and Ge2, a coarser mesh of k-points may change the gradient by up to a quarter, or by 0.04 × 10²¹ V/m² where it is small.", "Where the asymmetry is near 1, Vzz's sign and axis say little."]}, "run_times": {"this_property": ["r²SCAN single point with electric field gradients, 2 runs (18 atoms): 48 s (240 k-points) and 77 s (504 k-points) on 16 vCPUs (Intel Xeon)."]}}